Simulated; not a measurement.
{"formula": "PbH4Se", "space_group": "Cmcm", "property": "refractive index and optical absorption", "method": {"name": "r²SCAN+rVV10 by independent particles, moved to HSE06's gap, without excitons, local fields, phonons or spin–orbit coupling", "program": "dft", "known_error": "In our tests on 54 crystals with direct gaps over 1.2 eV, it missed the refractive index measured below the gap by 3% on average, while Abbe numbers were about a quarter too high, and absorption near the edge was often only half the measured."}, "notes": ["Local fields would lower the index and the absorption most for light polarised perpendicular to its layers. In our tests on four layered semiconductors, that index less the one within the layers was 0.2 to 0.6 too high, so a large birefringence may be half the real one, and a small one many times too small or of the wrong sign. If p, d or f levels of Pb form a band edge, spin–orbit coupling mixes them, which can shrink the spread between polarisations.", "The onsets share the error of HSE06's gap. In our tests on 56 compounds of Tl, Pb or Bi, HSE06 without spin–orbit coupling missed the measured gap by 0.5 eV on average, and was usually too wide.", "Coordinates of k are in the reciprocal axes of the conventional cell.", "The remaining notes are on the crystal's structure and ground state.", "The gap in r²SCAN+rVV10 is typically 20 to 30% too narrow, by our tests.", "With spin–orbit coupling a gap in r²SCAN+rVV10 is usually too narrow, so it needn't be nearer the real one than the gap without."], "caution": "Some of these results are doubtful; see the notes after them.", "structure": {"cell": {"a": 6.153, "b": 15.952, "c": 4.177}, "sites": [["Pb", "4c", 0, 0.1833, 0.25], ["H", "8g", 0.204, 0.426, 0.25], ["H", "8g", 0.2132, 0.9602, 0.25], ["Se", "4c", 0, 0.6991, 0.25]], "relaxed_in": "r²SCAN+rVV10", "starting_structure": "a calculated one from the Alexandria database"}, "values": {"refractive_index_at_long_wavelengths": 2.47, "electronic_permittivity": 6.09, "refractive_index_at_589_nm": 2.82, "refractive_index_at_589_nm_by_polarisation": {"along a": 3.46, "along b": 2.3, "along c": 2.57}, "birefringence_at_long_wavelengths": 0.666, "birefringence_at_589_nm": 1.158, "abbe_number": 3.9, "onset_of_direct_absorption_at_1_per_μm_eV": 2.9, "onset_above_band_gap_eV": 0.15, "onset_of_direct_absorption_at_10_per_μm_eV": 2.9, "direct_absorption_at_589_nm_per_μm": 0, "efficiency_of_an_ideal_solar_cell_0.5_μm_thick_by_direct_absorption_percent": 5.4}, "ground_state": {"method": "r²SCAN+rVV10", "program": "dft", "energy_above_hull_meV_per_atom": 65, "magnetic_order": "none"}, "notes_on_the_results": {"notes": ["Every transition is moved up by 0.32 eV, which makes the least direct gap 2.90 eV, as in HSE06. The band gap in HSE06 is 2.75 eV, and without phonons nothing is absorbed between the two.", "The transition across r²SCAN+rVV10's least direct gap, at a point near k = (0.52, 0.03, 0.45), is allowed: its Kane energy 2|p|²/m is 8.44 eV, as a mean over polarisations (24 along a, 0.00 along b and 1.6 along c).", "Some polarisation reaches 1 per μm at 2.90 eV, and at 3.00 eV all of them do, a spread of 0.10 eV. By axis, it is first reached at 2.90 eV along a, 3.00 eV along b and 2.90 eV along c.", "Up to 10 eV, the mean ε₂, smoothed by 0.1 eV, has peaks of 15 at 3.1 eV, 8.5 at 4.6 eV, 8.3 at 5.3 eV and 2.4 at 8.2 eV.", "Sunlight (AM1.5G) offers 3.5 mA/cm² above the band gap of 2.75 eV, of which a film 500 nm thick on a mirror, with no reflection at its front, absorbs 2.4 by direct transitions. With only the radiative loss of a perfect absorber with that gap, a film's efficiency would be 5.4%.", "Spin–orbit coupling, which is left out, narrows the least direct gap by 0.57 eV, and may move the onsets by as much. The Abbe number would be lower, with the edge so near to blue light. A solar cell's efficiency could be far from this one."]}, "run_times": {"this_property": ["HSE06 single point with band energies (12 atoms, 48 k-points, bands at 8 k-points): 15 s on 16 vCPUs (Intel Xeon).", "r²SCAN+rVV10 single point with independent-particle optics (12 atoms, 105 k-points, 76 bands, k·p interpolation between the k-points): 47 s on 4 vCPUs (Intel Xeon).", "r²SCAN+rVV10 single point with independent-particle optics (12 atoms, 105 k-points, 1 k-point for the optics, 21 empty bands): 21 s on 4 vCPUs (Intel Xeon).", "Together these used 8.5 vCPU-minutes."]}}